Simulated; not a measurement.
{"formula": "Cu2CdSiS4", "space_group": "Pmn2_1", "property": "point defect", "of": {"defect": "S vacancy", "site": ["S", "4b", 0.2238, 0.8405, 0.8653]}, "method": {"name": "r²SCAN supercell at one k-point, searched from several starting structures in PBEsol, corrected for its size, and set against HSE06's band edges", "program": "VASP 6.6.1, with our DFT code for the band edges and the permittivity, and pydefect 0.10.1 for the correction", "known_error": "Seven anion vacancies' levels were 0.6 eV from measured ones on average; formation energies were 0.5 eV off for Schottky and Frenkel pairs, nearly all in halides, and a like calculation of neutral oxygen vacancies was 0.8 eV off."}, "notes": ["The remaining notes are on the crystal's structure and ground state.", "r²SCAN puts Cu's and Ag's filled d levels too high, so such a compound's gap is typically 0.6 to 1.1 eV too narrow, and can close."], "caution": "Some of these results are doubtful; see the notes after them.", "values": {"host_band_gap_eV": 2.33, "stable_charges": [2, 0, -1, -2], "transition_levels": [{"charges": "+2/0", "above_valence_band_eV": 0.32, "below_conduction_band_eV": 2.01}, {"charges": "0/-1", "above_valence_band_eV": 1.95, "below_conduction_band_eV": 0.39}, {"charges": "-1/-2", "above_valence_band_eV": 2.16, "below_conduction_band_eV": 0.17}], "formation_energy_with_fermi_level_at_valence_band_top_eV": {"+2": 1.14, "+1": 2.03, "0": 1.79, "-1": 3.73, "-2": 5.9}, "formation_energy_with_fermi_level_in_mid_gap_eV": 1.79, "growth_for_these_energies": {"favours_the_defect": "most", "chemical_potentials_from_elements_at_0_K_eV": {"S": -1.06}, "in_equilibrium_with": ["solid Cu₄Si from our own calculations", "solid Cd₂SiS₄ from Alexandria"]}, "opposite_growth": {"chemical_potentials_from_elements_at_0_K_eV": {"S": -0.45}, "in_equilibrium_with": ["solid Cd₄SiS₆ from the Materials Project", "solid Cd₂SiS₄ from Alexandria", "solid Cu₃SiS₄ from Alexandria"], "adds_to_formation_energy_eV": 0.61}, "unpaired_electrons": {"+2": 0, "0": 0, "-1": 1, "-2": 0}, "capture_of_a_carrier": {"charge_before": -1, "captures": "hole", "zero_phonon_line_eV": 1.95, "relaxation_energy_eV": 0.52, "mean_phonon_energy_meV": null, "huang_rhys_factor": null, "classical_barrier_to_nonradiative_capture_eV": null, "emission_peak_if_radiative_eV": 1.42, "emission_width_at_300_K_eV": 0.4}}, "structure": {"cell": {"a": 7.611, "b": 6.44, "c": 6.239}, "sites": [["Cu", "4b", 0.2484, 0.1752, 0], ["Cd", "2a", 0, 0.3468, 0.4969], ["Si", "2a", 0, 0.6809, 0.9934], ["S", "2a", 0, 0.359, 0.9042], ["S", "2a", 0, 0.7086, 0.3361], ["S", "4b", 0.2238, 0.8405, 0.8653]], "relaxed_in": "r²SCAN", "starting_structure": "a calculated one from the Materials Project"}, "ground_state": {"method": "r²SCAN", "program": "our DFT code", "energy_above_hull_meV_per_atom": 0, "magnetic_order": "none"}, "notes_on_the_results": {"notes": ["Charges from +2 to −2 were calculated, in a supercell of 64 atoms whose images lie 11.8 Å apart. There, at one mean-value k-point, away from Γ, VASP relaxed 15 defect structures with PBEsol, and then, with r²SCAN, the best at each charge that the defect held. A relaxation stops, often at its first step in the second functional, once it is predicted to gain under 4 meV more in the first or 8 meV in the second, and that gain is counted. One that runs out of steps may have up to 50 meV left. The size correction (after Kumagai and Oba) uses a static permittivity of 8.5 to 9.7 by axis. Of three sites it is on the one that is lowest at a charge of +2, by 0.06 and 0.31 eV in PBEsol. Its other charges were started only there, and on another site its levels may differ.", "Aligned by the mean electrostatic potential, HSE06's valence-band top lies 0.75 eV below r²SCAN's, and its conduction-band bottom 0.14 eV above r²SCAN's, whose gap is 1.44 eV with the supercell's settings. Unless it is said below, a deep level stays put while those edges move, so its depth changes by that edge's shift.", "The level (+2/0) takes more than one electron at once (negative U), and there the charge +1 lies 0.56 eV higher.", "At a charge of +2, its nearest Si (at first 2.14 Å away) moves about 0.9 Å outwards, its 2 nearest Cu (at first 2.29 to 2.32 Å away) move about 0.6 Å outwards, and its nearest Cd (at first 2.56 Å away) moves about 0.7 Å outwards. At a charge of 0, its nearest Si (at first 2.14 Å away) moves about 0.2 Å inwards, its 2 nearest Cu (at first 2.29 to 2.32 Å away) move about 0.55 Å outwards, and its nearest Cd (at first 2.56 Å away) moves about 0.8 Å inwards. At a charge of −1, with one unpaired electron and 60% of the atoms' spin on two Cu, one Cd and one Si, one Cu atom nearby moves 1.2 Å towards the site, and then has 1 Si at 2.40 Å, 1 Cu at 2.49 Å, 2 S at 2.60 to 2.65 Å and 1 Cd at 2.63 Å, while one other Cu atom moves 0.8 Å. At a charge of −2, one Cu atom nearby moves 1.4 Å towards the site, and then has 1 Si at 2.28 Å, 1 Cu at 2.44 Å, 1 Cd at 2.54 Å and 1 S at 2.76 Å, while one other Cu atom moves 1.0 Å.", "At a charge of −1 the defect can capture a hole from the valence-band top, which frees 1.95 eV. The atoms then rearrange, by 18.9 amu^½ Å in mass-weighted distance, and give 0.52 eV to phonons, so the emission peaks at 1.42 eV. Of that relaxation, 0.06 eV is the correction for the cell's size, mostly for the ions' polarisation beyond it. The motion and its forces are only those within the cell. An atom moves by 1.5 Å or more, so that distance is too long if a like site lies nearer. By the forces that set off that motion, the phonons' mean energy is 20 meV, and so the Huang–Rhys factor is 27. That makes the band 0.24 eV wide at half its height in the cold, and 0.40 eV at 300 K. The two states' parabolas cross 0.97 eV up, which is the classical barrier to capture without light. Any error in HSE06's gap passes into these energies. One pair of parabolas doesn't describe so long a move, so the phonons' energy, the Huang–Rhys factor and the barrier can't be trusted. In our tests in GaN, this method's emission peaks were 0.15 to 0.9 eV too low.", "That near the conduction-band bottom, and at so high a charge, (−1/−2) may not lie in the gap at all, given the error of the correction for the cell's size.", "The level (+2/0) lies inside r²SCAN's own valence band, and would leave the gap if it moved with that edge to HSE06's. The charge −1 is stable by only 0.11 eV, which is within this method's error, so it may not be stable at all. Only the nearest neighbours are listed, so longer bonds may be left out."]}, "run_times": {"this_property": ["Our DFT code, r²SCAN single point (16 atoms, 36 k-points): 34 s on 4 vCPUs (Intel Xeon).", "Our DFT code, HSE06 single point with band energies (16 atoms, 54 k-points, bands at 1 k-point): 2.4 min on 16 vCPUs (Intel Xeon).", "Our DFT code, r²SCAN single point with band energies (16 atoms, 64 k-points, bands at 4 k-points): 17 s on 4 vCPUs (AMD EPYC).", "Our DFT code, r²SCAN DFPT Γ-point phonons, permittivity and Born charges with their ground state (16 atoms, 72 k-points, 72-point k-mesh for the density and further k-points of its own for the field's response): 86 s on 16 vCPUs (AMD EPYC).", "pydefect, finite-size charge corrections, 17 runs: 2 to 3 s each on 4 vCPUs, summing to 41 s.", "Its runs, timed or not, include those on the perfect crystal, and any on an element, but not those behind its hull of competing phases."]}}